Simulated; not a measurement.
{"formula": "K2Pt(OH)6", "space_group": "P-3", "property": "relaxed structure and formation energy", "method": {"name": "r²SCAN+rVV10", "program": "dft", "known_error": "On layered crystals in our tests, it missed measured formation enthalpies by 0.08 eV per atom and volumes by 1.9% on average. Its competing phases and elements may have used any of our builds. Put on one zero, their energies agreed within 0.13 meV per atom in nine of ten, but about one magnetic run in fifty ended in another state."}, "notes": ["The values with spin–orbit coupling rest on a further run, with no atom moved. All the others leave it out.", "The hull is built from a list of measured and predicted phases of these elements, in the same method. Most of those were relaxed by a learned potential and then loosely by DFT, which in a few left the potential's cell as it was.", "In our tests the cohesive energies of 22 transition metals missed by 0.4 eV per atom on average, and a compound carries its elements' errors in proportion.", "The formation energy leaves out zero-point energy, which matters with so much hydrogen.", "The formation energy is relative to bcc K, fcc Pt, O₂ molecules and H₂ molecules.", "In our tests on compounds of Rh, Ir, Pd, Pt or Au with oxygen or a halogen, the gap in r²SCAN+rVV10 was typically 30 to 50% narrower than HSE06's, which may itself be too wide."], "values": {"formation_energy_eV_per_atom": -1.23, "energy_above_hull_meV_per_atom": 18, "cohesive_energy_eV_per_atom": 3.83, "band_gap_eV": 3.09, "gap_is_direct": false, "least_direct_gap_eV": 3.1, "density_g_per_cm3": 4.04, "volume_Å3_per_atom": 10.29, "magnetic_order": "none", "formation_energy_with_spin_orbit_eV_per_atom": -1.236, "band_gap_with_spin_orbit_eV": 3.06, "least_direct_gap_with_spin_orbit_eV": 3.06, "dimensions_of_bonding": 2, "is_polar": false, "nearest_neighbours_Å": {"O–H": 0.98, "Pt–O": 2.03, "K–O": 2.73}, "neighbours": {"K": "9 O (6 at 2.73 and 3 at 3.41 Å) [3 more O at 3.63 Å]", "Pt": "6 O at 2.03 Å [PtO₆ octahedron]", "O": "1 H at 0.98 Å, 1 Pt at 2.03 Å and 3 K (2 at 2.73 and 1 at 3.41 Å)", "H": "1 O at 0.98 Å, facing 1 O at 1.88 Å (O–H···O 161°)"}, "shortest_distances_of_other_pairs_Å": {"K–Pt": 3.68, "K–K": 3.86}, "lowest_mixture_of_other_formulas": [{"formula": "KOH·2H2O", "space_group": "Fdd2", "share_of_atoms": 0.6, "formation_energy_eV_per_atom": -1.254, "structure_is_from": "the Materials Project"}, {"formula": "K2Pt3O7", "space_group": "Pnma", "share_of_atoms": 0.267, "formation_energy_eV_per_atom": -1.041, "structure_is_by_analogy": true}, {"formula": "KOH·H2O", "space_group": "P2_1/c", "share_of_atoms": 0.133, "formation_energy_eV_per_atom": -1.337, "structure_is_from": "the Materials Project"}], "energy_above_that_mixture_meV_per_atom": -21}, "structure": {"cell": {"a": 6.273, "c": 4.528}, "sites": [["K", "2d", "1/3", "2/3", 0.1481], ["Pt", "1a", 0, 0, 0], ["O", "6g", 0.0762, 0.2976, 0.7497], ["H", "6g", 0.1124, 0.8134, 0.5966]], "relaxed_in": "r²SCAN+rVV10", "before_relaxation": {"source": "a calculated one, made by putting other elements into a structure from the Materials Project or the Crystallography Open Database and relaxing it with the learned potential PET-OMat", "space_group": "P-3", "cell": {"a": 6.537, "c": 4.765}, "sites": [["K", "2d", "1/3", "2/3", 0.0872], ["Pt", "1a", 0, 0, 0], ["O", "6g", 0.0362, 0.2731, 0.753], ["H", "6g", 0.1406, 0.855, 0.6016]]}}, "notes_on_the_results": {"notes": ["DFT reaches this structure both by itself and after a learned potential has taken the relaxation's first steps. No distortion of lower symmetry was looked for, except any that an order of spins or orbitals brings, so the crystal may be unstable against one.", "The strongest bonds, judged by their lengths, form layers, and the shortest contact between those is H–H at 1.86 Å. Between atoms other than H it is O–O at 2.82 Å. The longer bonds between the layers, of which the shortest is K–O at 3.41 Å, would make it count as three-dimensional if all were about 0.1 Å shorter, so calling it layered says little about how firmly the layers hold.", "The crystal lies 18 meV per atom above another structure of this formula, one from OQMD in space group R-3. That structure has a formation energy of −1.248 eV per atom and 9.8 Å³ per atom, and is listed with 15 atoms in its primitive cell. On its own mesh of k-points, that structure's gap is 2.8 eV in r²SCAN+rVV10.", "No moments survive from a start with parallel spins.", "The band gap is indirect, from a point near k = (0.3, 0.35, 0.5) to L. At their nearest, the two edges' k-points lie 0.30 Å⁻¹ apart. The least direct gap lies at L. Here k is in the reciprocal axes of the conventional cell."]}, "run_times": {"relaxation_and_ground_state": ["The learned potential PET-MAD, first guess at the structure, which DFT may not use (15 atoms): 15 s on 4 vCPUs (AMD EPYC).", "r²SCAN+rVV10 single point, 3 runs (15 atoms, 48 k-points): from 4 s to 9 s (spin-polarised) on 4 vCPUs (AMD EPYC), summing to 21 s.", "r²SCAN+rVV10 relaxation, 3 runs (15 atoms): from 7 s (36 k-points, 7 steps) to 16 s (48 k-points, 9 steps) on 4 vCPUs (AMD EPYC), summing to 31 s.", "r²SCAN+rVV10 relaxation (15 atoms, 252 k-points, 2 steps): 7 s on 16 vCPUs (AMD EPYC).", "r²SCAN+rVV10 single point with band energies, 2 runs (15 atoms, 80 k-points): 5 s (bands at 49 k-points) and 7 s (bands at 74 k-points) on 16 vCPUs (AMD EPYC).", "r²SCAN+rVV10 single point with band energies (15 atoms, 80 k-points, bands at 38 k-points): 8 s on 4 vCPUs (AMD EPYC).", "r²SCAN+rVV10+SOC single point with band energies (15 atoms, 48 k-points, bands at 10 k-points): 7 s on 16 vCPUs (AMD EPYC).", "Together these used 12 vCPU-minutes."]}}